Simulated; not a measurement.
{"formula": "Ni14GaAl", "space_group": "P4/mmm", "property": "orbital make-up of the electronic states", "method": {"name": "r²SCAN, with Löwdin's projections of the states", "program": "our DFT code", "known_error": "In our tests on 61 crystals, our DFT code and VASP agreed within 0.05 eV on a centre and 1 point on a share nine times in ten, but another choice of orbitals often changes a share by 10 to 60% of itself, and typically moves a centre by 0.1 eV, or by 0.3 for an early metal's d and 0.7 for a metal's p."}, "notes": ["Our DFT code projects the states on free atoms' orbitals, made orthogonal by Löwdin's method, and our own script averages over energy, so counts and shares are approximate.", "A shell's centre is the mean energy of the middle 80% of its filled states, over all its element's atoms, and its marks are the means around their 10% and 90% points. Its count includes its share of the bonds, so a formally empty shell has one too.", "Energies are from the Fermi level, and states are counted down to −12 eV, or −17 for Ga 4s, Ga 4p and Al 3p. A shell may have gaps between its marks, so its centre is a mean and needn't be a level. Weight in a distant band can pull a mark far out, and the centre too.", "Densities of states are of both spins, and are converged to about 5%, except beside narrow peaks and in dips. Those at the Fermi level are averaged over about 0.1 eV, so beside a steep edge they take in its tail.", "The rest of the states lies in shells that aren't named, such as most elements' outer s, or in no orbital, as between the atoms. Most metals' empty p shells aren't projected on, so their neighbours' counts and shares take in part of that weight.", "The remaining notes are on the crystal's structure and ground state.", "r²SCAN can give a metal moments that are too large, or that the real one lacks, and can choose the wrong order."], "values": {"filled_shells": {"Ni 3d": {"electrons_per_atom": 8.8, "centre_eV": -2.28, "lower_mark_eV": -4.2, "upper_mark_eV": -0.8}, "Ga 4s": {"electrons_per_atom": 1.3, "centre_eV": -7.81, "lower_mark_eV": -10.0, "upper_mark_eV": -3.0}, "Ga 4p": {"electrons_per_atom": 2.6, "centre_eV": -4.5, "lower_mark_eV": -7.5, "upper_mark_eV": -1.7}, "Al 3p": {"electrons_per_atom": 2.5, "centre_eV": -4.37, "lower_mark_eV": -7.6, "upper_mark_eV": -1.6}}, "states_at_the_fermi_level_per_eV_per_atom": 1.08, "mean_states_per_eV_per_atom_in_ranges_from_the_fermi_level": {"−1.5 to 0 eV": 1.67, "−0.3 to 0 eV": 0.88, "0 to 0.3 eV": 1.18, "0 to 1.5 eV": 0.56}, "shares_at_the_fermi_level_percent": {"Ni 3d": 91, "Ga 4p": 1, "Al 3p": 1, "the rest": 7}, "states_at_the_fermi_level_per_eV_per_atom_of_its_element": {"Ni 3d": 1.12, "Ga 4s": 0.06, "Ga 4p": 0.19, "Al 3p": 0.19}}, "structure": {"cell": {"a": 4.963, "c": 7.013}, "sites": [["Ni", "1a", 0, 0, 0], ["Ni", "1c", 0.5, 0.5, 0], ["Ni", "2e", 0, 0.5, 0.5], ["Ni", "2f", 0, 0.5, 0], ["Ni", "8r", 0.2504, 0.2504, 0.2446], ["Ga", "1b", 0, 0, 0.5], ["Al", "1d", 0.5, 0.5, 0.5]], "relaxed_in": "r²SCAN", "starting_structure": "a calculated one from the Alexandria database"}, "ground_state": {"method": "r²SCAN", "program": "our DFT code", "energy_above_hull_meV_per_atom": 23, "magnetic_order": "ferromagnetic"}, "notes_on_the_results": {"notes": ["Within 1.5 eV of the Fermi level the density of states, per eV and atom and averaged over about 0.1 eV, is highest (2.66) at −1.10 eV. Within 1.5 eV of the Fermi level it is lowest (0.27) at +1.25 eV."]}, "run_times": {"this_property": ["Our DFT code, r²SCAN single point with density of states (16 atoms, 245 k-points, 1,690-point k-mesh for the density of states, spin-polarised): 54 s on 16 vCPUs (AMD EPYC)."]}}